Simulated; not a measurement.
{"formula": "Zn2SeS", "space_group": "R3m", "property": "pair of antisites", "of": {"defect": "S and Se on each other's sites", "charge": 0}, "method": {"name": "r²SCAN supercell, relaxed in a fixed cell", "program": "dft", "known_error": "It wasn't checked against measurement; in our tests larger cells changed it by up to 0.52 eV, and may change it by more where the two atoms aren't neighbours or leave their sites."}, "notes": ["Two nearby atoms of unlike elements, from among S and Se, were exchanged in a supercell of 64 atoms that repeats every 11.1 Å, and all atoms were relaxed in the fixed cell.", "Only the neutral defect was calculated, though in a crystal with a gap a charged one may cost less.", "The remaining notes are on the crystal's structure and ground state.", "The gap in r²SCAN is typically 20 to 30% too narrow, by our tests."], "caution": "Some of these results are doubtful; see the notes after them.", "values": {"energy_to_exchange_two_nearby_atoms_eV": -0.08}, "structure": {"cell": {"a": 3.908, "c": 19.163}, "sites": [["Zn", "3a", 0, 0, 0], ["Zn", "3a", 0, 0, 0.4926], ["Se", "3a", 0, 0, 0.6207], ["S", "3a", 0, 0, 0.1216]], "relaxed_in": "r²SCAN", "starting_structure": "a calculated one from the Materials Project"}, "ground_state": {"method": "r²SCAN", "program": "dft", "energy_above_hull_meV_per_atom": 13, "magnetic_order": "none"}, "notes_on_the_results": {"notes": ["The cheapest pair is S–Se (3.92 Å), whose exchange takes −0.08 eV. Since that is below zero, the crystal is lower with some atoms exchanged than in this order.", "The mean distance to the atoms that were nearest to each site goes from 2.36 to 2.45 Å with Se on S's site (4 Zn) and from 2.43 to 2.34 Å with S on Se's site (4 Zn).", "The crystal's gap in r²SCAN is 2.03 eV, and the swap leaves no level deep in it, and no free electrons or holes.", "A learned potential (PET-OMat) gave DFT its first guesses, and found no other low minimum by pushing the atoms around this pair, leaving aside any in which it goes back. Also relaxed: S–Se (3.90 Å), at the same energy. The relaxation kept any symmetry that the pair has, which may be all that stops its atoms from going back."]}, "run_times": {"this_property": ["The learned potential PET-OMat, relaxations of a supercell with an antisite pair (64 atoms, 2 defect positions): 27 s on 16 vCPUs (AMD EPYC).", "r²SCAN relaxation in a fixed cell, 3 runs (64 atoms, 4 k-points): from 16 s (2 steps) to 25 s (3 steps) on 16 vCPUs (AMD EPYC), summing to 65 s.", "r²SCAN single point, 6 runs (64 atoms): from 17 s (4 k-points, spin-polarised) to 55 s (3×3×3 k-mesh) on 16 vCPUs (AMD EPYC), summing to 3.2 min.", "r²SCAN single point, 2 runs (4 atoms): 4 s (64 k-points) and 6 s (432 k-points) on 4 vCPUs (AMD EPYC).", "Together these used 76 vCPU-minutes.", "Its runs, timed or not, include those on the perfect crystal."]}}